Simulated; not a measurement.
{"formula": "C16H15NO3S2", "space_group": "P-1", "property": "point defect", "of": {"defect": "F on O's site", "site": ["O", "2i", 0.313, 0.5892, 0.2827]}, "method": {"name": "HSE06 supercell at one k-point, with the atoms held where r²SCAN+rVV10 left them after a search in PBEsol, and corrected for its size", "program": "VASP 6.6.1, with our DFT code for the band gap and the permittivities, and pydefect 0.10.1 for the correction"}, "notes": ["Only the nearest neighbours are listed, so longer bonds may be left out.", "The remaining notes are on the crystal's structure and ground state.", "In a crystal of molecules, the gap in r²SCAN+rVV10 was typically 35 to 45% narrower than by G₀W₀ in our tests."], "caution": "Some of these results are doubtful; see the notes after them.", "values": {"host_band_gap_eV": 3.35, "stable_charges": [1, 0, -1], "transition_levels": [{"charges": "+1/0", "above_valence_band_eV": 0.73, "below_conduction_band_eV": 2.62}, {"charges": "0/-1", "above_valence_band_eV": 0.89, "below_conduction_band_eV": 2.45}]}, "structure": {"cell": {"a": 8.601, "b": 9.143, "c": 11.012, "alpha": 105.73, "beta": 92.1, "gamma": 111.53}, "sites": [["C", "2i", 0.0003, 0.1429, 0.1367], ["C", "2i", 0.077, 0.3285, 0.5622], ["C", "2i", 0.0824, 0.3418, 0.6922], ["C", "2i", 0.0838, 0.7071, 0.5193], ["C", "2i", 0.154, 0.9687, 0.852], ["C", "2i", 0.1641, 0.1563, 0.1818], ["C", "2i", 0.2247, 0.3454, 0.5083], ["C", "2i", 0.2303, 0.3688, 0.766], ["C", "2i", 0.2428, 0.8203, 0.9587], ["C", "2i", 0.292, 0.9473, 0.9064], ["C", "2i", 0.3254, 0.2574, 0.1756], ["C", "2i", 0.3409, 0.0897, 0.2846], ["C", "2i", 0.3729, 0.37, 0.5802], ["C", "2i", 0.3746, 0.3807, 0.7087], ["C", "2i", 0.3797, -0.0052, 0.3613], ["C", "2i", 0.439, 0.2148, 0.2423], ["H", "2i", 0.0302, 0.6673, 0.2639], ["H", "2i", 0.0587, 0.6507, 0.5959], ["H", "2i", 0.1484, 0.8405, 0.5656], ["H", "2i", 0.165, 0.0624, 0.8064], ["H", "2i", 0.1698, 0.665, 0.4632], ["H", "2i", 0.2237, 0.3407, 0.4088], ["H", "2i", 0.2329, 0.3802, 0.8669], ["H", "2i", 0.3196, 0.7756, 0.0062], ["H", "2i", 0.323, 0.8621, 0.3128], ["H", "2i", 0.3328, 0.0176, 0.4528], ["H", "2i", 0.4288, 0.361, 0.0362], ["H", "2i", 0.4227, 0.0219, 0.9059], ["H", "2i", 0.4247, 0.7314, 0.7442], ["H", "2i", 0.4867, 0.3813, 0.5378], ["H", "2i", 0.4837, 0.967, 0.6197], ["O", "2i", 0.1734, 0.0529, 0.2481], ["O", "2i", 0.313, 0.5892, 0.2827], ["O", "2i", 0.4665, 0.6643, 0.1068], ["N", "2i", 0.3635, 0.3777, 0.1113], ["S", "2i", 0.0274, 0.7259, 0.9417], ["S", "2i", 0.433, 0.5728, 0.1983]], "relaxed_in": "r²SCAN+rVV10", "starting_structure": "a measured one from the Crystallography Open Database"}, "ground_state": {"method": "r²SCAN+rVV10", "program": "our DFT code", "energy_above_hull_meV_per_atom": 228, "magnetic_order": "none"}, "notes_on_the_results": {"notes": ["Charges from +1 to −1 were calculated, in a supercell of 74 atoms whose images lie 8.6 Å apart. There, at one mean-value k-point, away from Γ, VASP relaxed twelve defect structures with PBEsol, and then, with r²SCAN+rVV10, the best at each charge that the defect held. A relaxation stops, often at its first step in the second functional, once it is predicted to gain under 4 meV more in the first or 8 meV in the second, and that gain is counted. One that runs out of steps may have up to 50 meV left. The size correction (after Kumagai and Oba) uses a static permittivity of 2.7 to 3.9 by axis. Of three sites it is on the one that is lowest at a charge of +1, by 0.07 and 1.57 eV in PBEsol. Its other charges were started only there, and on another site its levels may differ.", "VASP then ran HSE06 on three of the defect's structures and on the perfect cell, with the atoms held. Those are the states that were stable in r²SCAN or might become so, and the hybrid hasn't tested any other charge. The valence-band top is the perfect cell's highest level, moved by r²SCAN's step from its k-point to the true top, and the gap of 3.3 eV is HSE06's by our DFT code.", "As the Fermi level rises through the gap, the defect's charge goes from +1 to 0, then −1. (+1/0) lies 0.73 eV above the valence-band top and 2.62 eV below the conduction-band bottom. (0/−1) lies 0.89 eV above the valence-band top and 2.45 eV below the conduction-band bottom.", "Counting from the valence-band top, the study from r²SCAN+rVV10's energies, in the same gap, has (+1/0) at 0.46 eV; (0/−1) at 0.87 eV.", "At a charge of +1, it has 1 S at 1.55 Å, where O had 1 S at 1.44 Å. At a charge of 0, with one unpaired electron and 85% of the atoms' spin on one S, one F and one O, it has 1 S at 1.87 Å and 2 H at 2.18 to 2.22 Å, where O had 1 S at 1.44 Å, and lies 0.7 Å off the site. At a charge of −1, it has 3 H at 1.96 to 2.06 Å and 1 S at 2.19 Å, where O had 1 S at 1.44 Å, and lies 0.9 Å off the site.", "At a charge of −1 at least one starting structure didn't settle, or rearranged the whole cell, and is left out.", "The charge 0 is stable by only 0.08 eV, which is within this method's error, so it may not be stable at all. HSE06 often makes so wide a gap too narrow, by a few tenths of an eV or, in the widest, by over 2 eV, so levels may lie further from one edge or both than is given, and one just inside the true gap may be missed.", "The remaining notes are on the crystal's structure and ground state.", "Its volume ends 7% smaller than in the measured structure from which it began. The calculation leaves out thermal and zero-point expansion."], "on_the_method": {"known_error": "Twenty donors' levels were 0.13 eV from measured ones on average, but the eight deeper than 0.1 eV were 0.3 off and the worst 1.2."}}, "run_times": {"this_property": ["Our DFT code, r²SCAN single point, 2 runs (74 atoms): 18 s (18 k-points) and 26 s (60 k-points) on 16 vCPUs.", "Our DFT code, r²SCAN single point with band energies, 4 runs (74 atoms): from 20 s (18 k-points, bands at 15 k-points) to 56 s (18 k-points, bands at 70 k-points) on 16 vCPUs (Intel Xeon), summing to 2.3 min.", "Our DFT code, HSE06 single point with band energies (74 atoms, 12 k-points, bands at 3 k-points): 5.6 min on 32 vCPUs (Intel Xeon).", "Our DFT code, r²SCAN DFPT Γ-point phonons, permittivity and Born charges with their ground state (74 atoms, 24 k-points, further k-points of its own for the field's response): 7.0 min on 16 vCPUs (Intel Xeon).", "pydefect, finite-size charge corrections, 14 runs: 2 to 3 s each on 4 vCPUs (AMD EPYC), summing to 34 s.", "Its runs, timed or not, include those on the perfect crystal, and the semilocal search for the defect's structures."]}}